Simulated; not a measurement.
{"formula": "YPdSb", "space_group": "F-43m", "property": "effective masses", "method": {"name": "r²SCAN without spin–orbit coupling or phonons, as the bare bands' conductivity masses, averaged over each edge's carriers at 300 K", "program": "The DFT code and BoltzTraP2 26.3.1", "known_error": "In our tests against HSE06 with spin–orbit coupling, r²SCAN's mean masses were 8% off for the electrons of 12 semiconductors and 13% off for the holes of nine, which were mostly too light."}, "notes": ["The distance to the next band is the least at one k-point, among the states within 0.1 eV of the edge.", "Spin–orbit coupling on its heavy atoms can change the masses markedly.", "Spin–orbit coupling splits a degenerate valence top, and in our tests on nine cubic crystals made the holes' density-of-states mass 1.8 times lighter."], "caution": "The crystal's structure or ground state is in some doubt; see the notes after the results.", "values": {"electron_mass_mₑ": 0.57, "electron_density_of_states_mass_mₑ": 2.4, "effective_density_of_conduction_states_at_300_K_per_cm3": 9.3e+19, "conduction_bottom_at": "X", "distance_to_the_next_conduction_band_eV": 1.78, "hole_mass_mₑ": 0.21, "hole_density_of_states_mass_mₑ": 0.63, "effective_density_of_valence_states_at_300_K_per_cm3": 1.2e+19, "valence_top_at": "Γ", "distance_to_the_next_valence_band_eV": 0.0}, "structure": {"cell": {"a": 6.575}, "sites": [["Y", "4a", 0, 0, 0], ["Pd", "4c", 0.25, 0.25, 0.25], ["Sb", "4b", 0.5, 0.5, 0.5]], "relaxed_in": "r²SCAN", "starting_structure": "a calculated one from the Materials Project"}, "ground_state": {"method": "r²SCAN", "program": "dft", "energy_above_hull_meV_per_atom": 0, "magnetic_order": "none"}, "notes_on_the_results": {"notes": ["Three bands meet at the valence top.", "The remaining notes are on the crystal's structure and ground state.", "Without spin–orbit coupling, a narrow gap in r²SCAN of a compound of Sb, Te, Hg or Tl can be too wide as well as too narrow."]}, "run_times": {"this_property": ["r²SCAN single point with band energies, 6 runs (3 atoms, 7×7×7 k-mesh): from 8 s (bands at 35 k-points) to 15 s (bands at 189 k-points) on 4 vCPUs (AMD EPYC), summing to 66 s.", "BoltzTraP2, band interpolation and Boltzmann transport (3 atoms, 4 bands, 536 irreducible k-points): 35 s on 4 vCPUs (AMD EPYC).", "Together these used 6.7 vCPU-minutes."]}}